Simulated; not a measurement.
{"formula": "La2YZrO", "space_group": "P4/mmm", "property": "plasma frequency and Fermi velocity", "method": {"name": "r²SCAN+rVV10", "program": "The DFT code and BoltzTraP2 26.3.1", "known_error": "In our tests on 28 metals, its plasma frequencies missed the measured ones by 13% in the median and were mostly too high, most of all in the magnets Fe and FeSn, at 1.7 and 2.6 times the measured."}, "notes": ["BoltzTraP2 interpolated the bands from 225 irreducible k-points. The sums over the Fermi surface are at 300 K, without spin–orbit coupling. The plasma frequency is Drude's, unscreened. All electrons are taken to have one mean free path λ, which isn't calculated. Correlations that make electrons heavier are left out.", "These are the figures of the magnetic order that is given, and can change much with that order."], "caution": "The crystal's structure or ground state is in some doubt; see the notes after the results.", "values": {"plasma_frequency_eV": 3.05, "rms_fermi_velocity_1e5_m_per_s": 3.63, "resistivity_times_mean_free_path_1e-16_ohm_m2": 21.6, "lowest_plasma_frequency_eV": 2.98, "highest_plasma_frequency_eV": 3.19, "resistivity_times_mean_free_path_along_best_axis_1e-16_ohm_m2": 20.7, "resistivity_times_mean_free_path_along_worst_axis_1e-16_ohm_m2": 22.0}, "structure": {"cell": {"a": 5.223, "c": 4.579}, "sites": [["La", "2e", 0, 0.5, 0.5], ["Y", "1a", 0, 0, 0], ["Zr", "1c", 0.5, 0.5, 0], ["O", "1b", 0, 0, 0.5]], "relaxed_in": "r²SCAN+rVV10", "starting_structure": "a calculated one from the Alexandria database"}, "ground_state": {"method": "r²SCAN+rVV10", "program": "dft", "energy_above_hull_meV_per_atom": 100, "magnetic_order": "antiferromagnetic"}, "notes_on_the_results": {"notes": ["The plasma frequency is 2.98 eV in the ab plane and 3.19 along c, with a root mean square of 3.05. On their own k-mesh, these sums have 0.68 states per eV and atom at the Fermi level.", "The resistivity times λ is 22.0 × 10⁻¹⁶ Ω m² in the ab plane and 20.7 along c, with a harmonic mean of 21.6.", "The remaining notes are on the crystal's structure and ground state.", "Only some starts reach its moments, and DFT often gives such a metal moments that the real one lacks, so this one's may not be real."]}, "run_times": {"this_property": ["r²SCAN+rVV10 single point with band energies, 5 runs (10 atoms, 350 k-points, spin-polarised): from 17 s (bands at 42 k-points) to 44 s (bands at 320 k-points) on 16 vCPUs, summing to 2.6 min.", "BoltzTraP2, band interpolation and Boltzmann transport, 3 runs (10 atoms): from 3 s (18 bands, 42 irreducible k-points) to 7 s (20 bands, 225 irreducible k-points) on 4 vCPUs (AMD EPYC), summing to 13 s.", "Together these used 43 vCPU-minutes."]}}